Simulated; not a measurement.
{"film": "amorphous InGaZnO₄ of low density (4.75 g/cm³)", "defect": "one added H", "series": "Added H atoms in amorphous InGaZnO₄ of low density (4.75 g/cm³), from site to site", "method": "Plane-wave PAW DFT in our DFT code, at the one k-point (¼, ¼, ¼) and at the film's own fixed lattice. r²SCAN found the structures, with the middle of a smooth cutoff at 330 eV in the searches and then at 540 eV. HSE06, DD-PBE0 and HISS are single points at those structures, at 510 eV. DD-PBE0 has 1/ε∞ = 0.337 of exact exchange, by the film's calculated ε∞, and HISS is a double range-separated hybrid. An even number of electrons was relaxed without spin, and then tested for a lower magnetic state in r²SCAN, but in the hybrids only at saddles with a narrow gap. \"HSE06, relaxed\" is no single point, but has each structure converged again in HSE06. At each charge DFT relaxed starting structures about the site, and for a full shell that stayed there a learned potential proposed more. The lowest form at the site was taken, which needn't be the lowest in the cell. Where hops were searched, it then settled, step by step, into any lower minimum that it reaches with its electrons kept, either over less than 0.2 eV or, if that minimum is no hop away, by a way no higher than its lowest hop. Values are for the settled form unless they say otherwise. H was searched throughout one sphere, of radius 3.5 Å about an O, so its forms lie at different places. At +1 it's a hydroxyl. At −1 it was searched as H⁻ on metal, and separately as a hydroxyl beside two electrons that metals trap within 4.2 Å of the H, and a level takes the lower of those in each method unless it says otherwise. That second search mostly began by drawing two metals together as the O between them made way. It had no learned potential, hops or settling, so how fast its form arises is unknown, and charge 0 wasn't started from it. A hop moves an O or H by over 1.5 Å to another site, or changes what an H is bonded to. It keeps any trapped electrons at every minimum and saddle on its way, and in r²SCAN has a barrier back of at least 0.15 eV. Its barrier is r²SCAN's highest saddle over the start, with no zero-point energy or correction for images. Where it has several, those within 0.1 eV of that one were tested too, and some lower ones, as where its prefactor is large. Its rate adds the waiting time over any of them that lengthens the wait by a quarter or more in some method. An untested one may still be the slowest. A rate is along that one way, and counts no time in any minimum but the start. A hop's end may fall further. A single hop may be undone, so these aren't the activation energies of diffusion. Climbing-image nudged elastic bands (NEBs) ran towards the likeliest neighbouring minima. A saddle was sought at each hump, and any that converged was relaxed down both sides, until saddles, or NEBs with no hump, joined the two ends, or a few rounds had run. The lowest hops found are given, with each sort of end in turn. Rates are from harmonic transition-state theory with quantum modes and no thermal expansion, times Skodje and Truhlar's tunnelling factor for a parabolic barrier. A prefactor is one saddle's rate divided by exp(−barrier/kT), so it includes the zero-point energy, which the barrier leaves out. Every method's rate has r²SCAN's prefactor, in which any other mode within 15 cm⁻¹ of zero counts as 15. The modes are the whole cell's, at the lower cutoff. Structures and charges are r²SCAN's. In, Ga and Zn count as bonded to O within 2.65, 2.35 and 2.5 Å, and to H within 2.45, 2.2 and 2.25. A bond to O is broken or made if it passes that by 0.15 Å on both sides. Coordinates are in Å from the O, the vacant site, the H or the middle of two H.", "film's_making": "The film is modelled by 8 cubic, periodic and stoichiometric cells of 168 atoms, with no surface and no hydrogen of their own. A learned potential cooled each from a melt, at 10 K/ps from 1,900 to 700 K, in a swollen box that it then released, which left it less dense, with wider voids. r²SCAN relaxed the cells to zero pressure, though a cube keeps a shear stress of about 1 GPa, and aged them: it put a vacancy (neutral, and +2) or a proton at each O, or a hydride beside each metal atom, relaxed, undid that and relaxed again, and kept any form that was over 0.04 eV lower with no O–O or metal–metal bond. A wider search can still find lower ones. A sputtered or ALD film isn't made so, and its structure may differ.", "known_errors": "At 34 sites r²SCAN's search was repeated with twice the effort and another seed. Of their 50 lowest barriers, 37 stayed within 0.05 eV. The rest moved by a median of 24%, and three several-fold, mostly as the defect began in another form. At the full cutoff and with opposite finite differences, 12 hops' r²SCAN prefactors moved by 0.08 of a decade (root mean square; 20%), but the harmonic approximation itself wasn't tested. Converged again in cells eight times as large, in r²SCAN at the lower cutoff, 61 barriers moved by 0.10 eV (root mean square; 12% of their mean), and most where the defect rearranges the film widely. Nine more had saddles whose filled level lay over r²SCAN's conduction edge or within 0.3 eV of it, and at least four of those ionised. Even with their electrons kept at the defect, the nine fell by 25% on average (17% in HSE06 at those structures), and two by over 75%. At the same structures, 31 r²SCAN barriers differed in VASP by 0.05 eV (root mean square; 6%). Against the RPA at the same structures, 36 barriers of defects with H were on average 12% lower in r²SCAN, and 7 to 8% in HSE06 and DD-PBE0, while HISS's scattered by 12%. For 24 of bare vacancies, the root mean square difference was 5% in HSE06 and DD-PBE0, 10% in r²SCAN and 14% in HISS. ", "lab_check": "We found no measurement of single hops in a film, or of H⁻'s, so only H⁺'s long-range diffusion was tested. For H⁺ in crystalline In₂O₃, HSE06's diffusivity at 450 °C was 6 times the measured one, within our bar of 30 times, but its activation energy was 44% (0.21 eV) too high, which misses our bar of 25%. In amorphous InGaZnO₄, HSE06's diffusivity (a geometric mean of eight cells) was off from four measured ones by a factor of 12 (from the logarithms' root mean square), within the bar of 30, being about 12 times too low at 100 °C and 19 times too high at 400. Its activation energy was 54% (0.44 eV) over the slope through those four, which misses the bar of 25%, and the other methods' were 46 to 68% over. The search was widened after the first comparison, in which HSE06 had a factor of 14 and 61%. The four are from one study, by way of a later paper's figure, of films rich in H whose ratio we took to be 1:1:1, and don't lie on one line: deuterium's slope up to 200 °C is 0.89 eV, and H's from 300 °C is 1.29. In crystalline ZnO, where we set no bar as measured slopes disagree, HSE06's diffusivity at 300 °C was about 85 times two measured ones, which traps may lower. Models of films' anneals and transistors' drift that were built on like calculations have missed their tests against measurements.", "cell": {"atoms": "In24 Ga24 Zn24 O96", "side_Å": 13.98, "film's_density_g/cm³": 4.75}, "site": "cell 8, site 141, an O that was chosen at random, apart from its cell's others", "charges": [{"charge": "+1", "start": {"hydrogen_is": "a hydroxyl", "hydrogen": [{"nearest_O_Å": 0.972, "next_O_Å": 2.34, "between_those_O_Å": 2.9, "nearest_O's_metals": "In at 2.20 Å (4 O), In at 2.25 Å (5 O), In at 2.34 Å (6 O)", "Bader_charge_e": 0.58}]}, "search": "14 relaxations at neighbouring places, 30 NEBs and 39 saddles", "hops": [{"hop": "the proton moves to another O", "saddles_on_the_way": 1, "H_moves_Å": [1.27], "film's_change": {"furthest_move": "In by 0.35 Å"}, "saddle": {"its_unstable_mode_moves_most": "H", "hydrogen": [{"nearest_O_Å": 1.215, "next_O_Å": 1.25, "between_those_O_Å": 2.42, "nearest_O's_metals": "In at 2.13 Å (4 O), In at 2.17 Å (5 O), In at 2.24 Å (6 O)", "Bader_charge_e": 0.61}], "atoms_within_3.5_Å_of_the_moving_H_xyz": "H 0.00 0.00 0.00; O 0.51 -0.86 0.69; O -0.16 1.15 -0.48; In 2.25 0.47 0.22; Ga -1.32 2.07 0.67; O -1.81 0.63 1.78; In -0.03 -0.01 2.61; O 1.56 1.34 2.03; O 2.42 -0.76 -1.48; In -0.62 1.34 -2.57; In 0.93 -2.90 0.21; Zn -2.71 -0.97 1.20; O -0.11 -0.68 -3.12; O -0.35 -3.18 -1.39", "imaginary_wavenumber_cm⁻¹": 992}, "end": {"hydrogen_is": "a hydroxyl", "hydrogen": [{"nearest_O_Å": 0.982, "next_O_Å": 1.99, "between_those_O_Å": 2.83, "nearest_O's_metals": "Ga at 1.91 Å (4 O), In at 2.22 Å (5 O)", "Bader_charge_e": 0.6}]}, "end_over_the_start_eV": {"r²SCAN": 0.08, "HSE06": 0.03, "DD-PBE0": 0.02, "HISS": 0.03, "HSE06, relaxed": 0.04}, "barrier_eV": {"r²SCAN": 0.36, "HSE06": 0.33, "DD-PBE0": 0.35, "HISS": 0.39, "HSE06, relaxed": 0.33}, "barrier's_range_across_methods": {"eV": 0.06, "percent_of_their_mean": 18}, "zero-point_change_eV": -0.11, "rates": {"100 °C": {"prefactor_THz": 200.0, "log10_of_the_rate_per_second": {"r²SCAN": 9.4, "HSE06": 9.9, "DD-PBE0": 9.6, "HISS": 9.0, "HSE06, relaxed": 9.8}, "range_in_decades": 0.8, "H's_rate_over_D's": 5.1}, "250 °C": {"prefactor_THz": 55.0, "log10_of_the_rate_per_second": {"r²SCAN": 10.3, "HSE06": 10.6, "DD-PBE0": 10.4, "HISS": 10.0, "HSE06, relaxed": 10.5}, "range_in_decades": 0.6, "H's_rate_over_D's": 3.2}, "400 °C": {"prefactor_THz": 28.0, "log10_of_the_rate_per_second": {"r²SCAN": 10.8, "HSE06": 11.0, "DD-PBE0": 10.8, "HISS": 10.5, "HSE06, relaxed": 11.0}, "range_in_decades": 0.5, "H's_rate_over_D's": 2.5}}}, {"hop": "the proton moves to another O", "saddles_on_the_way": 1, "H_moves_Å": [1.66], "film's_change": {"furthest_move": "O by 0.74 Å", "move_over_0.5_Å": "1 O", "bonds_broken": "1 Zn–O"}, "saddle": {"its_unstable_mode_moves_most": "H", "hydrogen": [{"nearest_O_Å": 1.218, "next_O_Å": 1.25, "between_those_O_Å": 2.46, "nearest_O's_metals": "In at 2.14 Å (4 O), In at 2.19 Å (5 O), In at 2.33 Å (5 O)", "Bader_charge_e": 0.59}], "atoms_within_3.5_Å_of_the_moving_H_xyz": "H 0.00 0.00 0.00; O 1.11 0.50 0.01; O -1.07 -0.64 0.13; In 1.68 -1.44 -0.70; Zn -2.13 1.05 0.15; In 0.57 1.69 1.76; Zn -1.48 -1.48 -1.67; In -0.62 -1.83 1.92; O 0.12 -0.12 2.76; O 0.38 -1.56 -2.33; O -1.09 2.51 0.81; O 0.76 -2.72 0.63; O -2.82 0.09 -1.77; In 2.39 2.25 -0.86", "imaginary_wavenumber_cm⁻¹": 950}, "end": {"hydrogen_is": "a hydroxyl", "hydrogen": [{"nearest_O_Å": 0.989, "next_O_Å": 1.86, "between_those_O_Å": 2.84, "nearest_O's_metals": "Zn at 2.07 Å (4 O), Zn at 2.10 Å (4 O), In at 2.25 Å (5 O)", "Bader_charge_e": 0.58}]}, "end_over_the_start_eV": {"r²SCAN": 0.45, "HSE06": 0.46, "DD-PBE0": 0.48, "HISS": 0.48, "HSE06, relaxed": 0.45}, "barrier_eV": {"r²SCAN": 0.68, "HSE06": 0.7, "DD-PBE0": 0.77, "HISS": 0.81, "HSE06, relaxed": 0.69}, "barrier's_range_across_methods": {"eV": 0.13, "percent_of_their_mean": 18}, "zero-point_change_eV": -0.13, "rates": {"100 °C": {"prefactor_THz": 2300.0, "log10_of_the_rate_per_second": {"r²SCAN": 6.2, "HSE06": 5.9, "DD-PBE0": 4.9, "HISS": 4.5, "HSE06, relaxed": 6.1}, "range_in_decades": 1.7, "H's_rate_over_D's": 4.6}, "250 °C": {"prefactor_THz": 650.0, "log10_of_the_rate_per_second": {"r²SCAN": 8.3, "HSE06": 8.0, "DD-PBE0": 7.4, "HISS": 7.1, "HSE06, relaxed": 8.2}, "range_in_decades": 1.2, "H's_rate_over_D's": 3.0}, "400 °C": {"prefactor_THz": 340.0, "log10_of_the_rate_per_second": {"r²SCAN": 9.5, "HSE06": 9.3, "DD-PBE0": 8.8, "HISS": 8.5, "HSE06, relaxed": 9.4}, "range_in_decades": 1.0, "H's_rate_over_D's": 2.4}}}, {"hop": "the proton moves to another O", "saddles_on_the_way": 2, "H_moves_Å": [1.75], "film's_change": {"furthest_move": "Zn by 1.15 Å", "move_over_0.5_Å": "1 Zn and 2 O", "bonds_broken": "1 Ga–O and 2 Zn–O", "bonds_made": "1 Zn–O"}, "saddle": {"its_unstable_mode_moves_most": "H", "hydrogen": [{"nearest_O_Å": 1.209, "next_O_Å": 1.31, "between_those_O_Å": 2.52, "nearest_O's_metals": "In at 2.10 Å (4 O), In at 2.26 Å (6 O), In at 2.32 Å (5 O)", "Bader_charge_e": 0.61}], "atoms_within_3.5_Å_of_the_moving_H_xyz": "H 0.00 0.00 0.00; O 0.54 -0.10 1.08; O -0.49 0.08 -1.22; Ga 0.03 -1.44 -2.18; In 1.14 -2.12 1.16; In 2.11 1.48 0.71; O 0.27 2.65 0.28; O 0.11 -2.64 -0.67; O 2.66 0.16 -0.85; In -0.45 2.29 -1.63; Zn -2.48 -0.05 1.79; Zn -1.95 -2.52 0.06; O -1.58 1.55 2.37; In 0.18 0.86 3.16; O -3.24 -0.83 -0.06; Ga 2.12 0.65 -2.56; O -2.07 -2.04 1.94", "imaginary_wavenumber_cm⁻¹": 1090}, "end": {"hydrogen_is": "a hydroxyl", "hydrogen": [{"nearest_O_Å": 0.971, "next_O_Å": 2.66, "between_those_O_Å": 2.89, "nearest_O's_metals": "Ga at 1.93 Å (4 O), In at 2.46 Å (5 O), In at 2.61 Å (5 O)", "Bader_charge_e": 0.57}]}, "end_over_the_start_eV": {"r²SCAN": 0.07, "HSE06": 0.01, "DD-PBE0": 0.06, "HISS": 0.07, "HSE06, relaxed": 0.01}, "barrier_eV": {"r²SCAN": 0.73, "HSE06": 0.73, "DD-PBE0": 0.83, "HISS": 0.88, "HSE06, relaxed": 0.69}, "barrier's_range_across_methods": {"eV": 0.19, "percent_of_their_mean": 25}, "zero-point_change_eV": -0.16, "other_saddles_that_slow_it": [{"over_r²SCAN's_highest_eV": {"r²SCAN": -0.21, "HSE06": -0.25, "DD-PBE0": -0.29, "HISS": -0.32}, "imaginary_wavenumber_cm⁻¹": 143, "zero-point_change_eV": -0.04, "prefactor_THz": {"100 °C": 62.0, "250 °C": 54.0, "400 °C": 52.0}}], "rates": {"100 °C": {"prefactor_THz": 6900.0, "log10_of_the_rate_per_second": {"r²SCAN": 6.0, "HSE06": 6.0, "DD-PBE0": 4.7, "HISS": 3.9, "HSE06, relaxed": 6.5}, "range_in_decades": 2.6, "H's_rate_over_D's": 5.4}, "250 °C": {"prefactor_THz": 1400.0, "log10_of_the_rate_per_second": {"r²SCAN": 8.0, "HSE06": 8.1, "DD-PBE0": 7.2, "HISS": 6.6, "HSE06, relaxed": 8.4}, "range_in_decades": 1.8, "H's_rate_over_D's": 2.9}, "400 °C": {"prefactor_THz": 630.0, "log10_of_the_rate_per_second": {"r²SCAN": 9.2, "HSE06": 9.3, "DD-PBE0": 8.6, "HISS": 8.2, "HSE06, relaxed": 9.6}, "range_in_decades": 1.4, "H's_rate_over_D's": 2.2}}, "notes": ["Its rates, and H's over D's (in r²SCAN), count the other saddle given too, while the barrier and the prefactor beside them are those of r²SCAN's highest alone. A height over it is from single points at both saddles, as the search left them, with spin tested only at a narrow gap. Relaxed HSE06 takes HSE06's."]}]}, {"charge": "−1", "start": {"hydrogen_is": "H on metal", "hydrogen": [{"nearest_O_Å": 2.606, "its_metals": "Zn at 1.67 Å (3 O), In at 2.12 Å (4 O)", "Bader_charge_e": -0.46}]}, "search": "43 relaxations at neighbouring places, 19 NEBs and 28 saddles", "ionising": "It can give electrons to the conduction band, as it becomes a hydroxyl. In r²SCAN the lowest such way found has its top 1.07 eV over the start. That is only an upper bound, and has no rate, since the band lies well over its true edge at this k-point.", "hops": [{"hop": "H moves among the metals", "saddles_on_the_way": 1, "H_moves_Å": [2.12], "film's_change": {"furthest_move": "O by 1.08 Å", "move_over_0.5_Å": "2 O and 1 Zn", "bonds_made": "2 Zn–O"}, "saddle": {"its_unstable_mode_moves_most": "H", "hydrogen": [{"nearest_O_Å": 2.478, "its_metals": "Zn at 1.93 Å (4 O), In at 1.98 Å (4 O)", "Bader_charge_e": -0.49}], "atoms_within_3.5_Å_of_the_moving_H_xyz": "H 0.00 0.00 0.00; Zn -0.27 -1.84 0.51; In -1.66 0.59 -0.92; O -2.19 -1.16 0.13; O 1.84 0.73 -1.75; Zn -0.63 0.47 2.53; O 1.80 -2.02 0.00; Ga 1.93 -1.09 -1.64; O -0.79 2.48 -1.08; O -0.34 -1.44 2.54; In 1.26 2.72 -1.09; O -2.42 0.86 2.07; O -1.84 -0.50 -2.70", "imaginary_wavenumber_cm⁻¹": 99}, "end": {"hydrogen_is": "H on metal", "hydrogen": [{"nearest_O_Å": 2.417, "its_metals": "Ga at 1.83 Å (4 O), Zn at 1.95 Å (4 O), In at 2.09 Å (4 O)", "Bader_charge_e": -0.52}]}, "end_over_the_start_eV": {"r²SCAN": -0.18, "HSE06": -0.27, "DD-PBE0": -0.28, "HISS": -0.23, "HSE06, relaxed": -0.27}, "barrier_eV": {"r²SCAN": 0.39, "HSE06": 0.36, "DD-PBE0": 0.37, "HISS": 0.4, "HSE06, relaxed": 0.36}, "barrier's_range_across_methods": {"eV": 0.04, "percent_of_their_mean": 11}, "zero-point_change_eV": -0.04, "rates": {"100 °C": {"prefactor_THz": 25.0, "log10_of_the_rate_per_second": {"r²SCAN": 8.2, "HSE06": 8.5, "DD-PBE0": 8.4, "HISS": 7.9, "HSE06, relaxed": 8.5}, "range_in_decades": 0.6, "H's_rate_over_D's": 1.2}, "250 °C": {"prefactor_THz": 20.0, "log10_of_the_rate_per_second": {"r²SCAN": 9.6, "HSE06": 9.8, "DD-PBE0": 9.7, "HISS": 9.4, "HSE06, relaxed": 9.8}, "range_in_decades": 0.4, "H's_rate_over_D's": 1.2}, "400 °C": {"prefactor_THz": 18.0, "log10_of_the_rate_per_second": {"r²SCAN": 10.4, "HSE06": 10.6, "DD-PBE0": 10.5, "HISS": 10.2, "HSE06, relaxed": 10.6}, "range_in_decades": 0.3, "H's_rate_over_D's": 1.1}}}, {"hop": "from H on metal to a hydroxyl", "saddles_on_the_way": 3, "H_moves_Å": [5.44], "film's_change": {"furthest_move": "O by 2.25 Å", "move_over_0.5_Å": "6 O, 1 In and 2 Zn", "bonds_broken": "3 In–O and 1 Zn–O", "bonds_made": "2 In–O and 3 Zn–O"}, "saddle": {"its_unstable_mode_moves_most": "H", "hydrogen": [{"nearest_O_Å": 1.473, "its_metals": "In at 1.86 Å (3 O), In at 2.18 Å (5 O)", "Bader_charge_e": -0.16}], "atoms_within_3.5_Å_of_the_moving_H_xyz": "H 0.00 0.00 0.00; O 0.97 0.31 1.06; In -0.71 -1.49 -0.86; In -1.16 1.18 1.42; In 0.50 2.13 -1.13; Zn 1.48 -1.41 1.81; O 1.24 -1.95 -1.60; O 0.76 0.85 -2.73; O -0.04 2.88 0.78; O -1.85 -0.54 2.37; O 2.76 1.28 -0.81; In 2.46 -0.31 -2.23; O -1.58 -2.99 0.30; In 3.04 1.01 1.30", "imaginary_wavenumber_cm⁻¹": 1092}, "end": {"hydrogen_is": "a hydroxyl", "hydrogen": [{"nearest_O_Å": 0.965, "next_O_Å": 2.15, "between_those_O_Å": 2.71, "nearest_O's_metals": "Zn at 1.96 Å (4 O), In at 2.21 Å (5 O), In at 2.54 Å (5 O)", "Bader_charge_e": 0.53}], "trapped_electrons": {"of_the_highest_filled_level": "In with 3 O has 21% (and gains 0.69 e), In with 5 O has 11% (and gains 0.34 e)", "closest_of_those_metals": "In–In at 3.04 Å, against 3.86 in the perfect film"}}, "end_over_the_start_eV": {"r²SCAN": -0.01, "HSE06": -0.19, "DD-PBE0": -0.12, "HISS": -0.03, "HSE06, relaxed": -0.19}, "barrier_eV": {"r²SCAN": 1.21, "HSE06": 1.19, "DD-PBE0": 1.32, "HISS": 1.45, "HSE06, relaxed": 1.2}, "barrier's_range_across_methods": {"eV": 0.26, "percent_of_their_mean": 20}, "zero-point_change_eV": -0.1, "rates": {"100 °C": {"prefactor_THz": 2100.0, "log10_of_the_rate_per_second": {"r²SCAN": -1.0, "HSE06": -0.8, "DD-PBE0": -2.5, "HISS": -4.2, "HSE06, relaxed": -0.9}, "range_in_decades": 3.5, "H's_rate_over_D's": 2.7}, "250 °C": {"prefactor_THz": 880.0, "log10_of_the_rate_per_second": {"r²SCAN": 3.3, "HSE06": 3.5, "DD-PBE0": 2.3, "HISS": 1.0, "HSE06, relaxed": 3.4}, "range_in_decades": 2.5, "H's_rate_over_D's": 1.9}, "400 °C": {"prefactor_THz": 630.0, "log10_of_the_rate_per_second": {"r²SCAN": 5.7, "HSE06": 5.9, "DD-PBE0": 4.9, "HISS": 3.9, "HSE06, relaxed": 5.8}, "range_in_decades": 1.9, "H's_rate_over_D's": 1.7}}}], "notes": ["It also shifts to and from a neighbouring place, over less than 0.2 eV and with too low a barrier back to count as a hop."]}], "note_on_the_runs": "A run of rough relaxations has up to four, with the time of all and the steps of the longest.", "run_times": ["rough r²SCAN relaxations of a search, in our DFT code, 16 runs (169 atoms): 123 to 741 s each on 8 vCPUs (AMD EPYC).", "rough r²SCAN bands, with their saddles and descents, in our DFT code, 49 runs (169 atoms): 240 to 3,614 s each on 8 vCPUs (AMD EPYC).", "r²SCAN saddle search and single point, in our DFT code, 6 runs (169 atoms): 313 to 707 s each on 8 vCPUs (AMD EPYC).", "single points in HSE06, DD-PBE0, HISS, with the search for lower states, in our DFT code, 10 runs (169 atoms): 42 to 59 s each on one H200.", "HSE06 saddle search and single point, in our DFT code, 5 runs (169 atoms): 33 to 46 s each on one H200.", "r²SCAN relaxation and single point, in our DFT code, 5 runs (169 atoms): 311 to 604 s each on 8 vCPUs (AMD EPYC).", "HSE06 relaxation and single point, in our DFT code, 5 runs (169 atoms): 23 to 37 s each on one H200.", "the whole cell's rough r²SCAN force constants, by finite differences, in our DFT code, 7 runs (169 atoms): 195 to 230 s each on one H200.", "the whole cell's rough r²SCAN force constants, by finite differences, in our DFT code (169 atoms): 220 s on one H100.", "single points in r²SCAN, HSE06, DD-PBE0, HISS, with the search for lower states, in our DFT code, 2 runs (169 atoms): 43 to 54 s each on one H100."]}